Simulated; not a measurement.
{"property": "capture of carriers at a defect's level", "host": "germanium", "formula": "Ge", "space_group": "Fd-3m", "defect": "P on a site of Ge next to a vacancy of Ge", "symbol": "P_Ge–v_Ge", "level": "(-2/-3)", "series": ["Capture at the levels of P_Ge–v_Ge in germanium", "Capture at the (-2/-3) level of P_Ge in germanium, alone and with a neighbouring defect", "Capture at the (-2/-3) level of v_Ge in germanium, alone and with a neighbouring defect"], "method": "Every value is calculated by DFT, and not measured, in our plane-wave PAW DFT code. Each is under its method's name: the screened hybrid HSE06; DD-r²SCAN, which is r²SCAN with a share of 1/ε∞ = 0.065 of unscreened exact exchange; the middle-range hybrid HISS; or plain r²SCAN, whose gap is too narrow. The cell has 216 sites, on the measured lattice (at 298 K, doi:10.1107/S0021889875010965), with a shifted 2×2×2 k-mesh and smooth cutoffs centred on 360 eV (HSE06 and HISS) and 390 eV (DD-r²SCAN and r²SCAN). The defect's runs and the band edges take large frozen cores for Ge. Each charge's start came from a search of many sites, shapes and spins in r²SCAN and HSE06, on an earlier build. HSE06 relaxed those starts. To find two states that a downhill path joins, one charge's structure is then given the other charge and relaxed. Each method relaxed both states at those spins, and followed each along the line through the minima, with closed shells kept unpolarised. Lower electronic states were searched for at both minima's structures, and not at the other points. The points take a looser SCF tolerance than the default, which moved a test's energy by under 0.2 meV. Where the carrier leaves its orbital on the defect, the difference of the two curves is extended as a straight line. Levels have Kumagai and Oba's correction (Phys. Rev. B 89, 195205), and count from that method's own band edges. Cross-sections follow Alkauskas, Yan and Van de Walle (Phys. Rev. B 90, 075202), on each method's anharmonic curves. All take HSE06's electron–phonon coupling with the bands within 26 meV of the edge, uncorrected for the cell's charge, and a point charge's Sommerfeld factor at HSE06's harmonic mean mass. That analysis is by our own code. There is no spin–orbit coupling, dispersion term, vibrational entropy or narrowing of the gap by vibrations.", "lab_check": {"result": "This kind missed most of the marks that were set before it was compared with measurements. Only its levels passed. The figures are HSE06's, mostly for Si, Ge and GaN, and no gate oxide or silicon nitride was checked.", "levels": "Passed in HSE06 and DD-r²SCAN, and missed in the other two. 55 of 57 were found, and missed by 0.13 eV on average (10% of the gap), and by up to 0.67. DD-r²SCAN's missed by 0.13, HISS's by 0.18 and r²SCAN's by 0.28. Differences within a host missed by 0.14 eV, which is 90% of their mean size, though those over 0.2 eV had the right sign in 93% of pairs. The only three in oxides (Ga₂O₃ and ZnO) were all about 0.4 eV too shallow (34 to 71% of their depth). HSE06's gaps of GaN and AlN are 8% too narrow, and the other hybrids' 5 to 16% too wide. Oxides' gaps may be further off.", "relaxation_energies": "Missed. 20 were too large by 0.17 eV on average (53% of the measured mean), as an offset and not a factor, and the other hybrids' were larger still. In GaN about 0.07 eV of that comes from how the measured ones are defined. Changes within a host were good to 28%, and those over 0.1 eV had the right sign in 96% of pairs. Ten phonon energies were 37% too low, largely as they leave out the ions beyond the cell.", "light": "Missed. All 16 energies were too low, by 0.45 eV on average (17%; DD-r²SCAN's missed by 12% and HISS's by 11%) and by up to 1.3 in ZnO, though changes over 0.2 eV within a host all had the right sign. Ten widths in GaN were within 11% on average, but their order was unreliable.", "cross_sections": "Missed badly. 30 of 44 got a value. The 16 that release under three times their relaxation energy were off by a median factor of 10, and by up to 10⁵. The other 14 were off by a median factor of about 6,000, and by up to 10¹⁰ or more, nearly all too low, as were all 7 at attractive centres.", "barriers": "Missed. The cross-sections' own had a value for only 11, which missed by 0.02 eV on average, or as much as their size. Of the 16 classical barriers on the curves, 8 were under 0.1 eV, and the rest were 0.12 to 2.3 eV. So a high barrier or a small cross-section here doesn't show that the real capture is slow."}, "known_error": "A random sample, of 69 levels of 25 defects, was repeated in HSE06 in a cell about twice as large, at one k-point. In gaps over 2 eV the levels moved by 0.3% of the gap on average, the relaxation energies by 1.5% of their mean and the barriers by 5% of theirs. In narrower gaps those were 1.3%, 7% and 27%, the last mostly in a few cases. Cross-sections typically moved under twofold, but at worst by over 10⁵ (in Ge). By the later, fuller set of those repeats, about one in nine distances between the minima, and one in seven Huang–Rhys factors, moved by 10% or more. Searching 26 crossings in all coordinates changed their barriers by about 20% of their mean, and lowered 5 by over 0.1 eV. In a small cell, VASP's HSE06 repeated 172 sums of the two relaxation energies to 0.3% of their mean in the wider gaps, and to 0.5% in the narrower. In one more it ended in another electronic state, and was 55% higher. A barrier that rests on an extended curve is rough. Searching 61 defects again, with three times the random moves, found a lower state at 7 of their 183 stable charges (4%).", "definitions": "Q is the mass-weighted distance along the straight line from the higher charge's minimum (x = 0) to the lower's (x = 1). A charge's relaxation energy is its energy at the other's structure above its own minimum. Its phonon energy is from the cell's curvature along Q about that minimum, and its Huang–Rhys factor counts the phonons in its relaxation. A barrier on the curves is the least classical energy at which the two states meet, with the carrier at its band's edge. Tunnelling or a crossing off the line can make a real activation energy far lower, and a repulsive centre's field adds to it. Marcus's is (released − λ)²/4λ, for the mean relaxation energy λ, where the two are within twofold. A capture is inverted if it releases more than the final charge's relaxation energy. Light's energies are vertical ones, between the level and that band's edge. They're given where they lie in the gap and both charges keep the carrier on the defect, and don't show that it glows. A width is at half height, for a Gaussian. It takes one vibration along the line for all those in the cell, and so is narrower than they would give wherever soft and stiff ones both take part. A cross-section is for direct capture by many phonons alone, into one final structure, and is the coefficient over √(3kT/m), with the density-of-states mass. It leaves out capture through excited or hydrogen-like states, other vibrations, Auger capture and light, so a real one can be far larger. The carrier is taken to be in its band, though many oxides trap holes by themselves. A host's atom between the sites, with an empty site beside it, has sometimes just swung aside by about 1 Å, with its bonds whole. A small v is a vacancy.", "notes_with_values_in_HSE06_unless_they_name_another_method": ["Some of these results are doubtful; see the notes after them."], "band_gap_eV": {"HSE06": 0.79, "DD-r²SCAN": 0.7, "HISS": 1.06, "r²SCAN": 0.45}, "level_above_valence_band_eV": {"HSE06": 0.59, "DD-r²SCAN": 0.58, "HISS": 0.82}, "distance_between_the_minima_u½Å": {"HSE06": 1.65, "DD-r²SCAN": 1.55, "HISS": 2.76}, "longest_move_of_an_atom_Å": {"HSE06": 0.06, "DD-r²SCAN": 0.06, "HISS": 0.13}, "states": [{"charge": -2, "net_spin_μB": 1, "structure_in_HSE06": "One P lies on a 4-fold site of Ge, with 3 Ge at 2.38 Å. A 4-fold site of Ge is empty, 2.33 Å from the P.", "relaxation_energy_eV": {"HSE06": 0.05, "DD-r²SCAN": 0.05, "HISS": 0.11}, "phonon_energy_meV": {"HSE06": 12, "DD-r²SCAN": 13, "HISS": 12}, "Huang_Rhys_factor": {"HSE06": 4.2, "DD-r²SCAN": 3.6, "HISS": 9.1}}, {"charge": -3, "net_spin_μB": 0, "structure_in_HSE06": "One P lies on a 4-fold site of Ge, with 3 Ge at 2.38 Å. A 4-fold site of Ge is empty, 2.32 Å from the P.", "relaxation_energy_eV": {"HSE06": 0.06, "DD-r²SCAN": 0.05, "HISS": 0.13}, "phonon_energy_meV": {"HSE06": 13, "DD-r²SCAN": 14, "HISS": 12}, "Huang_Rhys_factor": {"HSE06": 4.3, "DD-r²SCAN": 3.9, "HISS": 11.0}}], "electron_capture": {"reaction": "P_Ge–v_Ge(-2) + e⁻ → P_Ge–v_Ge(-3)", "centre": "repulsive", "energy_released_eV": {"HSE06": 0.2, "DD-r²SCAN": 0.12, "HISS": 0.25}, "barrier_on_the_curves_eV": {"HSE06": 0.05, "DD-r²SCAN": 0.02, "HISS": 0.02}, "Marcus's_barrier_eV": {"HSE06": 0.1, "DD-r²SCAN": 0.02, "HISS": 0.03}, "emitted_light_eV": {"HSE06": 0.14, "DD-r²SCAN": 0.07, "HISS": 0.11}, "its_width_at_0_K_eV": {"HSE06": 0.07}, "absorbed_light_that_frees_the_carrier_eV": {"HSE06": 0.25, "DD-r²SCAN": 0.17, "HISS": 0.35}, "doubts_on_the_cross_section": "In HSE06 the capture releases over three times its relaxation energy, where one vibration gives far too little, and other routes usually take over.", "direct_multiphonon_cross_section_at_300_K_cm²": {"HSE06": 2.6e-17, "DD-r²SCAN": 6.2e-17, "HISS": 9e-17}, "its_range_among_the_hybrids_in_decades": 0.5, "in_HSE06": {"coupling_eV_per_u½Å": 0.007, "coupling_taken_at": "P_Ge–v_Ge(-3)", "Sommerfeld_factor_at_300_K": 0.033, "coefficient_at_300_K_cm³_per_s": 6.5e-10, "cross_section_cm²": {"150 K": 2.7e-18, "450 K": 6e-17}, "its_activation_energy_near_300_K_eV": 0.07}}, "hole_capture": {"reaction": "P_Ge–v_Ge(-3) + h⁺ → P_Ge–v_Ge(-2)", "centre": "attractive", "energy_released_eV": {"HSE06": 0.59, "DD-r²SCAN": 0.58, "HISS": 0.82}, "barrier_rests_on_an_extended_curve_in": "HSE06 and DD-r²SCAN", "barrier_on_the_curves_eV": {"HSE06": "1.6 to over 2.5, by where the extension begins", "DD-r²SCAN": "1.7 to over 2.5, by where the extension begins", "HISS": "not found, as the level stops moving"}, "Marcus's_barrier_eV": {"HSE06": 1.35, "DD-r²SCAN": 1.42, "HISS": 1.0}, "emitted_light_eV": {"HSE06": 0.54, "DD-r²SCAN": 0.54, "HISS": 0.71}, "its_width_at_0_K_eV": {"HSE06": 0.06, "DD-r²SCAN": 0.05, "HISS": 0.05}, "absorbed_light_that_frees_the_carrier_eV": {"HSE06": 0.65, "DD-r²SCAN": 0.64, "HISS": 0.95}, "no_cross_section": "The curves give none."}, "agreement_between_methods": {"the_level_lies": {"in the gap's upper half": "HSE06, DD-r²SCAN and HISS"}, "the_electron's_capture_is": {"inverted": "HSE06, DD-r²SCAN and HISS"}, "the_hole's_capture_is": {"inverted": "HSE06, DD-r²SCAN and HISS"}, "range_of_λ_among_the_hybrids_as_percent_of_its_mean": 95}, "atoms_in_HSE06": {"orbital_that_takes_the_carrier": "By Löwdin's projections at x = 0.5 and one k-point, which can make like atoms differ, it has 18% on Ge3 (mostly p), 12% on Ge1 (mostly p), 6% on Ge8 (mostly p) and 5% on Ge10 (mostly p), and 23% on the half of the atoms that is furthest from the defect.", "bonds_and_near_distances_that_change_most_Å_from_-2_to_-3": ["Ge2–Ge1 3.227 → 3.134", "Ge3–P1 3.569 → 3.494", "Ge2–P1 3.557 → 3.493", "Ge12–Ge3 2.492 → 2.509", "Ge13–Ge9 2.477 → 2.461", "Ge10–Ge14 2.477 → 2.461", "Ge15–Ge7 2.475 → 2.461", "Ge8–Ge16 2.474 → 2.461", "Ge1–Ge11 2.496 → 2.509"], "shortest_distances_between_a_vacancy's_neighbours_Å": ["Ge–Ge 3.16 → 3.13 (4.00 in the perfect crystal)", "Ge–Ge 3.16 → 3.13 (4.00 in the perfect crystal)", "Ge–Ge 3.23 → 3.13 (4.00 in the perfect crystal)", "Ge–P 3.56 → 3.49 (4.00 in the perfect crystal)", "Ge–P 3.56 → 3.49 (4.00 in the perfect crystal)", "Ge–P 3.57 → 3.49 (4.00 in the perfect crystal)"], "columns": "atom | place at x = 0, in Å from the defect's middle | move to x = 1, in Å | moments at x = 0 and 1, in μB", "nearest_atoms": ["P1 | -0.68 -0.67 -0.67 | 0.01 0.01 0.01 | 0.01 0.00", "Ge1 | 1.81 1.86 -0.42 | -0.01 -0.06 0.00 | 0.08 0.00", "Ge2 | 1.81 -0.42 1.86 | -0.01 0.00 -0.06 | 0.09 0.00", "Ge3 | -0.40 1.84 1.84 | -0.01 -0.04 -0.04 | 0.14 0.00", "Ge4 | -2.10 -2.11 0.57 | 0.01 0.01 0.01 | 0.00 0.00", "Ge5 | -2.10 0.57 -2.11 | 0.01 0.01 0.01 | 0.00 0.00", "Ge6 | 0.57 -2.11 -2.11 | 0.01 0.01 0.01 | 0.00 0.00", "Ge7 | 3.40 -2.03 0.75 | 0.02 -0.01 0.02 | 0.04 0.00", "Ge8 | 3.40 0.75 -2.03 | 0.02 0.02 -0.01 | 0.04 0.00", "Ge9 | -2.03 3.41 0.72 | -0.01 0.01 0.04 | 0.04 0.00", "Ge10 | -2.03 0.72 3.41 | -0.01 0.04 0.01 | 0.04 0.00", "Ge11 | 3.43 3.44 0.63 | -0.02 -0.02 -0.01 | 0.01 0.00", "Ge12 | 0.66 3.44 3.44 | -0.04 -0.02 -0.02 | 0.02 0.00", "Ge13 | -3.52 4.87 2.06 | -0.02 0.01 0.00 | 0.02 0.00", "Ge14 | -3.52 2.06 4.87 | -0.02 0.00 0.01 | 0.02 0.00", "Ge15 | 4.87 -3.52 2.07 | 0.01 -0.01 -0.01 | 0.02 0.00", "Ge16 | 4.87 2.07 -3.52 | 0.01 -0.01 -0.01 | 0.02 0.00"]}, "curves_in_HSE06": {"columns": "x | Q in u½Å | the cell's energy in eV above its own minimum, of P_Ge–v_Ge(-2) | of P_Ge–v_Ge(-3). Brackets mark a point that the curve leaves out, as one charge's electrons are changing their state there or before it, and a dash one that wasn't obtained.", "points": ["-6.98 | -11.52 | 2.518 | –", "-5.18 | -8.55 | 1.399 | (1.984)", "-3.57 | -5.90 | 0.640 | (1.172)", "-1.65 | -2.72 | 0.124 | 0.399", "0.00 | 0.00 | 0.000 | 0.057", "0.25 | 0.41 | 0.003 | 0.032", "0.50 | 0.83 | 0.013 | 0.014", "0.75 | 1.24 | 0.029 | 0.004", "1.00 | 1.65 | 0.051 | 0.000", "2.55 | 4.21 | (0.286) | 0.141", "4.18 | 6.91 | (0.807) | 0.605", "5.82 | 9.61 | – | 1.407", "7.51 | 12.39 | – | 2.611"]}, "host_crystal": {"primitive_cell_Å": ["0.0000 2.8289 -2.8289", "-2.8285 -2.8288 0.0000", "0.0000 2.8289 2.8289"], "supercell_matrix": [[3, 6, 3], [3, 0, 3], [3, 0, -3]], "nearest_image_Å": 17, "means_over_directions_in_HSE06": {"optical_permittivity": 15.36, "static_permittivity": 15.4}, "masses_of_one_band_and_valley_in_HSE06": {"electron": {"density_of_states": 0.21, "harmonic_mean": 0.12}, "hole": {"density_of_states": 0.39, "harmonic_mean": 0.077}}}, "notes_on_the_results": {"notes_with_values_in_HSE06_unless_they_name_another_method": ["In HSE06 and DD-r²SCAN P_Ge–v_Ge(-2) has a partly filled level, so its values are less sure.", "In HSE06 and DD-r²SCAN the range of the hole's barrier includes an extension from a point at which two orbitals seem to mix, which tends to be too high.", "In HISS the level stops moving along the line before it reaches the valence band. An excited state, which an extended curve may follow, or other motions could still take it there, so this doesn't show that holes are captured slowly.", "In HISS the carrier moves to other atoms on the way to the valence band, and the curves follow it. Its first orbital might still reach the band.", "In r²SCAN a carrier spread over the cell on relaxing, so there are no values."]}, "run_times": ["HSE06 relaxation and search for lower electronic states in our DFT code, 3 runs (215 atoms): 32 to 45 s each on one H100.", "HSE06 in our DFT code: both charges' relaxations, the points of both curves, and the searches for lower electronic states (215 atoms): 335 s on one H100.", "HSE06 relaxation of the perfect supercell, and band edges in the primitive cell, in our DFT code (216 atoms): 15 s on one H100.", "HSE06 electron–phonon couplings with the band edges in our DFT code (215 atoms): 269 s on one H100.", "DD-r²SCAN in our DFT code: both charges' relaxations, the points of both curves, and the searches for lower electronic states (215 atoms): 486 s on one H100.", "DD-r²SCAN relaxation of the perfect supercell, and band edges in the primitive cell, in our DFT code (216 atoms): 21 s on one H200.", "HISS in our DFT code: both charges' relaxations, the points of both curves, and the searches for lower electronic states (215 atoms): 514 s on one H100.", "HISS relaxation of the perfect supercell, and band edges in the primitive cell, in our DFT code (216 atoms): 36 s on one H200.", "r²SCAN in our DFT code: both charges' relaxations, the points of both curves, and the searches for lower electronic states (215 atoms): 3,278 s on 32 vCPUs (AMD EPYC 9755).", "r²SCAN relaxation of the perfect supercell, and band edges in the primitive cell, in our DFT code (216 atoms): 46 s on 32 vCPUs (AMD EPYC)."]}